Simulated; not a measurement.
{"formula": "TeO2", "space_group": "P2_12_12_1", "property": "refractive index and optical absorption", "method": {"name": "r²SCAN by independent particles, moved to HSE06's gap, without excitons, local fields, phonons or spin–orbit coupling", "program": "dft", "known_error": "In our tests on 54 crystals with direct gaps over 1.2 eV, it missed the refractive index measured below the gap by 3% on average, while Abbe numbers were about a quarter too high, and absorption near the edge was often only half the measured."}, "notes": ["Coordinates of k are in the reciprocal axes of the conventional cell.", "The remaining notes are on the crystal's structure and ground state.", "The gap in r²SCAN is typically 20 to 30% too narrow, by our tests.", "With spin–orbit coupling a gap in r²SCAN is usually too narrow, so it needn't be nearer the real one than the gap without."], "caution": "Some of these results are doubtful; see the notes after them.", "values": {"refractive_index_at_long_wavelengths": 2.11, "electronic_permittivity": 4.47, "refractive_index_at_589_nm": 2.18, "refractive_index_at_589_nm_by_polarisation": {"along a": 2.16, "along b": 2.15, "along c": 2.23}, "birefringence_at_long_wavelengths": 0.074, "birefringence_at_589_nm": 0.086, "abbe_number": 22, "onset_of_direct_absorption_at_1_per_μm_eV": 4.47, "onset_above_band_gap_eV": 0.22, "onset_of_direct_absorption_at_10_per_μm_eV": 4.72, "direct_absorption_at_589_nm_per_μm": 0, "efficiency_of_an_ideal_solar_cell_0.5_μm_thick_by_direct_absorption_percent": 0.0}, "measured": ["Measured on TeO2 (alpha, tetragonal paratellurite, P41212): electronic permittivity 5.38 (single crystal, along c, 300 K, FT-IR reflectance).", "Measured on TeO2 (phase not stated): refractive index 2.35 (visible).", "Measured on TeO2 (P41212): refractive index 2.27 (at 589 nm, in the basal plane).", "Measured on TeO2 (P41212): refractive index 2.412 (single crystal, at 633 nm, along c).", "Measured on TeO2 (P41212): refractive index 2.27 (at 633 nm).", "Measured on TeO2 (P41212): refractive index 2.27 (at 633 nm, in the basal plane, 298 K).", "Measured on TeO2 (P41212): refractive index 2.43 (at 589 nm, along c).", "Measured on TeO2 (amorphous): refractive index 2.184 (at 633 nm).", "Measured on TeO2 (P41212): refractive index 2.26 (in the basal plane).", "Measured on TeO2 (paratellurite, P41212): refractive index 2.43 (single crystal, at 589.3 nm, along c).", "Measured on TeO2 (tellurite, Pbca): size of the birefringence 0.35 (single crystal, at 671 nm)."], "structure": {"cell": {"a": 4.433, "b": 4.884, "c": 8.785}, "sites": [["Te", "4a", 0.1186, 0.0322, 0.3975], ["O", "4a", 0.1709, 0.2465, 0.2246], ["O", "4a", 0.2253, 0.3572, 0.5397]], "relaxed_in": "r²SCAN", "starting_structure": "a measured one from the Crystallography Open Database"}, "ground_state": {"method": "r²SCAN", "program": "dft", "energy_above_hull_meV_per_atom": 0, "magnetic_order": "none"}, "notes_on_the_results": {"notes": ["Every transition is moved up by 0.80 eV, which makes the least direct gap 4.46 eV, as in HSE06. The band gap in HSE06 is 4.25 eV, and without phonons nothing is absorbed between the two.", "The transition across r²SCAN's least direct gap, at a point near k = (0.35, 0.26, 0), is allowed: its Kane energy 2|p|²/m is 1.1 eV, as a mean over polarisations (0.23 along a, 2.0 along b and 1.0 along c).", "The polarisations' onsets lie close together: their spread, from where one reaches 1 per μm to where all do, is 0.07 eV.", "Up to 11 eV, the mean ε₂, smoothed, has peaks of 5.5 at 5.9 eV and 6.2 at 7.7 eV.", "Spin–orbit coupling, which is left out, narrows the least direct gap by 0.13 eV, and may move the onsets by as much.", "The onsets share the error of HSE06's gap. In our tests on crystals other than halides to which it gave 4 to 6 eV, HSE06 missed 14 measured band gaps by 0.4 eV on average, nearly always too narrow, and 28 edges of absorption by as much, either way."]}, "run_times": {"this_property": ["HSE06 single point with band energies (12 atoms, 32 k-points, bands at 4 k-points): 46 s on 16 vCPUs (AMD EPYC).", "r²SCAN single point with independent-particle optics, 2 runs (12 atoms, 100 k-points): 21 s (1 k-point for the optics, 23 empty bands) and 5.6 min (40 empty bands) on 4 vCPUs (Intel Xeon).", "Together these used 36 vCPU-minutes."]}}